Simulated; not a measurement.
{"material": "amorphous Si₄₈H₂₈C₁₈N₆ at 1.951 g/cm³", "family": "covalent amorphous films", "design": {"base": "Si", "second": "N", "second_percent": 6, "third": "H", "third_percent": 28, "fourth": "C", "fourth_percent": 18, "packing": 84}, "nominal_atomic_percent": {"C": 18.0, "H": 28.0, "N": 6.0, "Si": 48.0}, "method": "One cell of this glass, which learned potentials quenched from the melt and DFT then relaxed. One cell's values scatter about the glass's. Springs hindered gas molecules from forming while it was hot, and where there is Si they also hinder any O from bonding to C or H. The density is an input. So fast a quench leaves far more dangling bonds than a real film has, and the composition may really crystallise or unmix. VASP then calculated the cells in r²SCAN+rVV10 at one k-point, without spin. A cell counts as relaxed if no force is over 0.15 eV/Å. A learned potential proposes how the ions follow a strain or a field, and directions in which it slides are pinned. That can leave one cell's modulus a fifth too high. The moduli are Voigt's averages, an upper bound. Neighbours are counted within 0.4 Å of the sum of their covalent radii but not across four-membered rings, and their means are over the atoms other than hydrogen. The mean bond length averages each kind of bond's median, and leaves out bonds to hydrogen. The formation energy is from the elements' crystals and molecules, whose runs had their own cutoff and k-meshes, with no correction. The electrons' responses are plain r²SCAN's. The spectrum is of independent electrons on a finer mesh, with the empty bands raised by HSE06's shift. The index is at 633 nm, from ε∞ in a finite field, with that spectrum's dispersion. A defect's absorption can pull a cell's index below √ε∞.", "check_against_measurements": {"summary": "Against measurements on deposited films, at their measured densities, this method's mean error, and its root-mean-square error in a change, were: Young's modulus 15% high and 31% (9 cases, and 4 with no value); index 31% high and 76% (10 cases, and 7 with no value); dielectric constant κ 4% low and 23% (13 cases, and 1 with no value). Over amorphous materials of all sorts, they were 1% high and 2% for 50 bond lengths, and 1% high and 13% for 53 coordination numbers. The index did no better than predicting no change. No formation energy or thermal conductivity was compared.", "properties": {"Young's modulus": {"bar": "missed, with an error in a change of 31%, against a bar of 22% and 143% for predicting no change", "least_change_taken_as_resolved": "37%"}, "dielectric constant κ": {"bar": "missed, with an error in a change of 23%, against a bar of 15% and 40% for predicting no change", "least_change_taken_as_resolved": "27%"}, "mean bond length": {"bar": "missed, with an error in a change of 2.7% among films, against a bar of 2% and 22% for predicting no change", "least_change_taken_as_resolved": "4%"}, "mean coordination number": {"bar": "missed, with an error in a change of 13% (15% among films), against a bar of 10% and 69% for predicting no change", "least_change_taken_as_resolved": "17%"}}, "failed": {"refractive index": "an error in a change of 76%, against a bar of 3.5% and 18% for predicting no change"}}, "caution": "Some of these results are doubtful; see the notes after them.", "atoms_in_the_cell": {"C": 22, "H": 35, "N": 7, "Si": 59}, "density_g_per_cm3": 1.951, "youngs_modulus_gpa": 83.848, "mean_coordination": 3.83, "mean_bond_length_angstrom": 2.133, "formation_energy_ev_per_atom": 0.07, "pressure_gpa": -1.586, "bulk_modulus_gpa": 51.622, "shear_modulus_gpa": 34.104, "failures": [], "structure_from_the_learned_potential": {"cubic_cell_side_angstrom": 12.048, "positions_angstrom": {"C": [[10.385, 1.352, 7.359], [8.455, 0.459, 8.77], [9.539, 1.408, 8.478], [5.968, 2.652, 6.85], [4.688, 2.926, 6.024], [8.104, 5.825, 8.695], [10.448, 9.287, 5.791], [3.017, 5.863, 8.59], [11.628, 8.743, 9.567], [3.891, 4.805, 9.368], [7.885, 7.99, 6.051], [10.218, 2.129, 11.286], [0.286, 9.929, 10.2], [3.329, 5.192, 5.484], [6.47, 9.208, 9.421], [9.344, 6.622, 4.013], [6.598, 5.198, 5.292], [9.426, 10.414, 5.321], [5.689, 1.858, 8.166], [8.106, 6.06, 10.094], [4.897, 7.538, 6.482], [6.884, 5.719, 7.988]], "H": [[5.255, 0.886, 7.889], [4.947, 8.396, 7.16], [3.234, 1.262, 11.705], [11.277, 1.983, 7.387], [3.23, 3.979, 9.667], [8.194, 11.869, 7.918], [11.905, 10.878, 9.868], [11.811, 8.705, 8.492], [7.161, 9.072, 8.588], [6.791, 0.182, 5.925], [10.549, 8.778, 9.731], [7.156, 11.786, 10.894], [7.369, 6.78, 10.46], [9.396, 1.638, 11.814], [10.437, 9.331, 6.891], [6.0, 5.863, 8.61], [7.025, 9.365, 10.348], [10.546, 0.404, 6.844], [0.34, 2.714, 9.924], [3.67, 8.173, 10.515], [0.209, 9.908, 11.289], [5.822, 10.065, 9.238], [9.274, 11.07, 6.182], [4.581, 4.328, 8.67], [5.851, 8.317, 9.524], [9.086, 6.21, 10.542], [4.864, 2.355, 8.69], [1.227, 11.475, 7.912], [5.431, 7.336, 3.809], [10.983, 1.371, 11.111], [10.649, 2.856, 11.978], [1.348, 9.945, 9.95], [11.992, 7.799, 9.985], [2.711, 6.697, 9.224], [8.77, 11.81, 9.573]], "N": [[6.437, 0.449, 10.746], [8.76, 3.915, 6.839], [7.834, 9.193, 3.262], [7.797, 3.009, 9.862], [10.441, 4.18, 9.036], [10.429, 6.289, 6.85], [4.173, 1.598, 11.896]], "Si": [[4.927, 4.42, 4.828], [7.043, 1.615, 5.613], [1.552, 11.477, 6.454], [11.28, 11.421, 1.976], [5.49, 10.275, 4.972], [1.764, 3.467, 0.868], [3.396, 6.553, 6.844], [4.753, 6.441, 0.775], [2.87, 3.577, 6.451], [1.681, 1.681, 5.591], [0.055, 5.881, 6.38], [4.49, 11.825, 3.495], [9.536, 2.81, 9.685], [8.43, 4.493, 0.824], [3.929, 1.437, 5.096], [6.344, 0.147, 2.078], [1.442, 7.774, 6.099], [9.615, 10.482, 0.438], [9.589, 7.469, 5.724], [8.16, 10.667, 2.321], [2.401, 8.12, 3.968], [0.244, 9.703, 5.442], [8.475, 7.703, 2.706], [3.924, 11.437, 6.242], [0.409, 5.11, 11.785], [7.043, 4.219, 6.813], [12.009, 7.967, 2.069], [9.597, 5.1, 7.812], [2.527, 11.445, 2.225], [3.542, 10.642, 0.271], [10.134, 1.919, 4.065], [7.76, 9.475, 5.029], [9.195, 2.386, 6.125], [5.279, 3.827, 2.523], [8.673, 3.318, 2.866], [0.895, 9.875, 3.121], [2.846, 5.424, 1.859], [10.897, 6.099, 3.045], [6.807, 5.823, 1.89], [3.492, 8.327, 11.99], [2.281, 5.788, 4.05], [0.241, 4.747, 4.284], [1.569, 7.013, 0.623], [6.999, 1.484, 9.458], [7.95, 5.296, 3.987], [9.972, 8.16, 0.916], [10.395, 5.779, 0.746], [4.608, 8.199, 4.715], [0.983, 1.272, 1.931], [9.725, 11.625, 3.797], [7.3, 4.359, 10.844], [6.758, 2.117, 3.252], [0.319, 2.409, 3.894], [0.054, 4.151, 9.653], [4.953, 4.882, 11.043], [4.065, 3.232, 0.441], [5.265, 0.271, 12.015], [6.597, 6.806, 6.354], [1.52, 4.823, 7.995]]}}, "structure_relaxed_by_dft": {"cubic_cell_side_angstrom": 12.048, "positions_angstrom": {"C": [[10.39, 1.427, 7.312], [8.54, 0.465, 8.828], [9.601, 1.42, 8.492], [5.965, 2.703, 6.885], [4.692, 2.975, 6.048], [8.106, 5.868, 8.72], [10.496, 9.315, 5.781], [3.071, 5.897, 8.601], [11.33, 8.319, 9.567], [3.939, 4.796, 9.324], [7.931, 8.049, 6.102], [10.282, 2.152, 11.303], [0.156, 9.488, 9.988], [3.337, 5.252, 5.504], [6.469, 9.185, 9.551], [9.364, 6.643, 4.032], [6.616, 5.249, 5.297], [9.485, 10.455, 5.316], [5.704, 1.87, 8.177], [8.129, 6.086, 10.129], [4.944, 7.599, 6.453], [6.883, 5.796, 8.015]], "H": [[5.277, 0.898, 7.874], [5.02, 8.468, 7.122], [3.21, 1.243, 11.704], [11.307, 2.03, 7.358], [3.28, 3.951, 9.593], [8.308, 11.765, 8.06], [11.818, 10.434, 9.592], [11.357, 8.167, 8.486], [7.2, 9.018, 8.756], [6.831, 0.253, 5.984], [10.284, 8.469, 9.856], [7.237, 11.87, 10.975], [7.402, 6.811, 10.508], [9.454, 1.678, 11.846], [10.494, 9.362, 6.887], [5.993, 5.973, 8.625], [6.984, 9.329, 10.505], [10.565, 0.477, 6.796], [0.371, 2.775, 9.912], [3.62, 8.081, 10.536], [0.207, 9.591, 11.076], [5.871, 10.073, 9.332], [9.357, 11.132, 6.17], [4.642, 4.358, 8.605], [5.803, 8.322, 9.627], [9.117, 6.236, 10.564], [4.887, 2.345, 8.745], [1.251, 11.535, 7.934], [5.414, 7.385, 3.728], [11.024, 1.374, 11.104], [10.745, 2.876, 11.98], [1.182, 9.372, 9.625], [11.671, 7.381, 10.028], [2.786, 6.723, 9.261], [8.852, 11.944, 9.742]], "N": [[6.464, 0.465, 10.766], [8.762, 3.969, 6.868], [7.863, 9.221, 3.286], [7.846, 3.006, 9.865], [10.462, 4.22, 9.041], [10.452, 6.322, 6.853], [4.16, 1.557, 11.902]], "Si": [[4.936, 4.482, 4.855], [7.066, 1.683, 5.634], [1.482, 11.551, 6.458], [11.226, 11.544, 1.916], [5.55, 10.328, 4.963], [1.77, 3.483, 0.841], [3.432, 6.628, 6.863], [4.727, 6.404, 0.736], [2.852, 3.624, 6.474], [1.719, 1.727, 5.567], [0.09, 5.945, 6.379], [4.425, 11.887, 3.486], [9.594, 2.826, 9.699], [8.426, 4.538, 0.837], [3.974, 1.495, 5.067], [6.301, 0.116, 2.069], [1.461, 7.887, 6.308], [9.559, 10.534, 0.366], [9.621, 7.508, 5.733], [8.157, 10.689, 2.309], [2.363, 8.141, 4.114], [0.277, 9.757, 5.428], [8.486, 7.719, 2.735], [3.841, 11.449, 6.021], [0.417, 5.147, 11.784], [7.042, 4.286, 6.844], [11.975, 8.031, 2.084], [9.617, 5.148, 7.823], [2.497, 11.429, 2.136], [3.37, 10.677, 0.042], [10.147, 1.957, 4.039], [7.806, 9.515, 5.057], [9.21, 2.454, 6.113], [5.281, 3.869, 2.544], [8.645, 3.303, 2.846], [0.904, 9.892, 3.126], [2.816, 5.389, 1.865], [10.923, 6.147, 3.059], [6.769, 5.821, 1.903], [3.449, 8.331, 12.002], [2.312, 5.838, 4.03], [0.267, 4.797, 4.285], [1.558, 7.03, 0.68], [7.034, 1.48, 9.46], [7.966, 5.319, 3.99], [9.962, 8.206, 0.907], [10.405, 5.807, 0.769], [4.631, 8.253, 4.674], [0.981, 1.317, 1.901], [9.732, 11.673, 3.778], [7.325, 4.363, 10.825], [6.719, 2.109, 3.274], [0.343, 2.452, 3.88], [0.076, 4.216, 9.655], [4.983, 4.851, 10.994], [4.081, 3.201, 0.389], [5.223, 0.198, 11.975], [6.64, 6.854, 6.358], [1.545, 4.883, 8.0]]}}, "notes_on_the_results": {"known_limit": "A later test found that the cells of amorphous Si₄₈H₂₈C₁₈N₆ at 1.951 g/cm³ (a packing of 84) have partly unmixed. On average, Si is 72% of the atoms in a cell's richer half and 31% in the other, where a random mix would give about 55% and 41%. The means over the cells may therefore depend on their size, and needn't be a uniform film's. "}, "run_times": ["melt and quenches on learned NEPs in LAMMPS, and an anneal on PET-MAD-S 1.6, 6 runs (123 to 125 atoms): 4,596 to 8,911 s each on 4 vCPUs (AMD EPYC, Intel Xeon).", "r²SCAN+rVV10 relaxation in VASP, 5 runs (123 to 125 atoms): 714 to 1,972 s each on 16 vCPUs (AMD EPYC, Intel Xeon).", "r²SCAN response to a field in VASP, 2 runs (123 atoms): 2,225 to 3,493 s each on 16 vCPUs (AMD EPYC).", "r²SCAN+rVV10 force constants in VASP, with no result: 526 s on 16 vCPUs (Intel Xeon).", "r²SCAN+rVV10 elastic constants in VASP, 5 runs (123 to 125 atoms): 1,503 to 1,717 s each on 16 vCPUs (AMD EPYC, Intel Xeon).", "HSE06 levels in VASP, 3 runs (123 to 125 atoms): 102 to 178 s each on 16 vCPUs (AMD EPYC).", "r²SCAN optical spectrum in VASP, 3 runs (123 to 125 atoms): 502 to 850 s each on 16 vCPUs (AMD EPYC).", "r²SCAN response to a field in VASP, with no result: 114 s on 16 vCPUs (AMD EPYC).", "r²SCAN response to a field in VASP (again, by damped steps, as the Born charges had missed their sum rule) (123 atoms): 6,477 s on 16 vCPUs (AMD EPYC).", "r²SCAN+rVV10 force constants in VASP (123 atoms): 860 s on 16 vCPUs (AMD EPYC)."]}